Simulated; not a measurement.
{"formula": "Ba2Ga3Al", "space_group": "Fmmm", "property": "orbital make-up of the electronic states", "method": {"name": "r²SCAN, with Löwdin's projections of the states", "program": "our DFT code", "known_error": "In our tests on 61 crystals, our DFT code and VASP agreed within 0.05 eV on a centre and 1 point on a share nine times in ten, but another choice of orbitals often changes a share by 10 to 60% of itself, and typically moves a centre by 0.1 eV, or by 0.3 for an early metal's d and 0.7 for a metal's p."}, "notes": ["Our DFT code projects the states on free atoms' orbitals, made orthogonal by Löwdin's method, and our own script averages over energy, so counts and shares are approximate.", "A shell's centre is the mean energy of the middle 80% of its filled states, over all its element's atoms, and its marks are the means around their 10% and 90% points. Its count includes its share of the bonds, so a formally empty shell has one too.", "Energies are from the Fermi level, and states are counted down to −17 eV. A shell may have gaps between its marks, so its centre is a mean and needn't be a level. Weight in a distant band can pull a mark far out, and the centre too.", "Densities of states are of both spins, and are converged to about 5%, except beside narrow peaks and in dips. Those at the Fermi level are averaged over about 0.1 eV, so beside a steep edge they take in its tail.", "The rest of the states lies in shells that aren't named, such as most elements' outer s, or in no orbital, as between the atoms. Most metals' empty p shells aren't projected on, so their neighbours' counts and shares take in part of that weight.", "The empty d shell of Ba is projected on for the shares, and not for the counts.", "The d shell of Ba is wide enough to take in part of the neighbours' states, so its weight at the Fermi level can be too high.", "These states are calculated without spin–orbit coupling, which would split Ba 5p."], "values": {"filled_shells": {"Ba 5p": {"electrons_per_atom": 6.0, "centre_eV": -13.7, "lower_mark_eV": -13.9, "upper_mark_eV": -13.3}, "Ga 4s": {"electrons_per_atom": 1.2, "centre_eV": -6.21, "lower_mark_eV": -7.9, "upper_mark_eV": -3.0}, "Ga 4p": {"electrons_per_atom": 2.6, "centre_eV": -1.93, "lower_mark_eV": -6.7, "upper_mark_eV": -0.4}, "Al 3p": {"electrons_per_atom": 2.5, "centre_eV": -2.0, "lower_mark_eV": -7.2, "upper_mark_eV": -0.3}}, "states_at_the_fermi_level_per_eV_per_atom": 0.59, "mean_states_per_eV_per_atom_in_ranges_from_the_fermi_level": {"−1.5 to 0 eV": 0.71, "−0.3 to 0 eV": 0.54, "0 to 0.3 eV": 0.56, "0 to 1.5 eV": 0.42}, "shares_at_the_fermi_level_percent": {"Ga 4p": 49, "Ba 5d": 32, "Al 3p": 15, "the rest": 4}, "states_at_the_fermi_level_per_eV_per_atom_of_its_element": {"Ba 5d": 0.56, "Ga 4s": 0.005, "Ga 4p": 0.57, "Al 3p": 0.54}}, "structure": {"cell": {"a": 8.879, "b": 10.338, "c": 15.399}, "sites": [["Ba", "8f", 0.25, 0.25, 0.25], ["Ba", "8h", 0, 0.2468, 0], ["Ga", "8i", 0, 0, 0.1658], ["Ga", "16n", 0.2486, 0, 0.0826], ["Al", "8i", 0, 0, 0.3336]], "relaxed_in": "r²SCAN", "starting_structure": "a calculated one from the Alexandria database"}, "ground_state": {"method": "r²SCAN", "program": "our DFT code", "energy_above_hull_meV_per_atom": 13, "magnetic_order": "none"}, "notes_on_the_results": {"notes": ["Within 1.5 eV of the Fermi level the density of states, per eV and atom and averaged over about 0.1 eV, is highest (1.27) at −0.70 eV. It stays above half of that from −0.97 to −0.43 eV. Within 1.5 eV of the Fermi level it is lowest (0.23) at the upper end of that range."]}, "run_times": {"this_property": ["Our DFT code, r²SCAN single point with density of states, 2 runs (12 atoms, 6×6×6 k-mesh, 11×11×11 k-mesh for the density of states): 35 to 57 s each on 16 vCPUs (AMD EPYC).", "Of these, the runs added for the analysis of the shells (methods run: r²SCAN) used 15 vCPU-minutes.", "Of these, the runs added for the analysis of the Fermi level (methods run: r²SCAN) used 9.3 vCPU-minutes.", "A calculation may also rest on runs that weren't added for it."]}}